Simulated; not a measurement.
{"subject": "A step of wet etching: the Si–N bond of Si(NH₂)₃–NHSiH₃, attacked in water by HF with H₃O⁺, with 3 further water molecules", "context": "The cluster is a free molecule that stands for one site of silicon nitride, with no lattice to hold it. The etchant is met in acidified HF. Clusters and etchants are crossed systematically, so this needn't be a workable etch, and one step's rate isn't a film's etch rate.", "cluster_smiles": "N[Si:1](N)(N)[NH:2][SiH3]", "etchant_smiles": "[FH:3].[OH3+]", "numbered_atoms": "1 is the centre, 2 leaves it, and 3 or an atom like it attacks. Protons on N, O, S and halogens are free to move, so the names are of the starting forms.", "total_charge": 1, "method": {"search": "A learned potential (OrbMol-v2), with a correction for the solvent that we fitted to DFT, searched at random for the complexes, intermediates and saddles, with protons passing directly or by way of the other molecules. It kept only paths on which the named etchant breaks the named bond, though a water may bind the centre too, and which leave the cluster's other bonds whole. So an attack by another of the molecules, on another bond or on a capping group may be faster. Most of that search ran on a quicker network that we taught to copy the potential, which then refined the lowest. All structures are closed shells, so no path by way of radicals, or of the solid's own electrons and holes, was searched.", "structures_and_vibrations": "B3LYP-D4 in PySCF, in a C-PCM continuum of water with SMD's radii (but at least 2 Å for metals), then converged the lowest candidates, followed each saddle downhill to both its ends by relaxations in short steps, and gave the vibrations, by differences of its forces. Its basis is def2-SVP on H to F, and def2-TZVP on heavier atoms without the main groups' f functions, with diffuse functions on N, chalcogens and halogens. Every structure, vibration and energy here is from DFT or beyond. ", "energies": "Final energies are single points by PySCF, in the def2-TZVPD basis with density fitting, in SMD's continuum of water at 25 °C, with SMD18's radii for Br and I and at least 2 Å for each metal. Elements past Kr have def2's scalar-relativistic core potentials, and there is no other relativity, no spin–orbit coupling and no counterpoise correction. The second continuum is C-PCM, with 1.2 times the van der Waals radii (1.32 Å for H, and at least 2.4 Å for metals) and no surface tensions. The values in a vacuum are on the same structures. There most ions with two or more negative charges don't bind their last electrons, which only the basis holds in. CCSD(T) is a composite estimate of its basis limit in a vacuum, with ωB97M-V's solvation energy added: Hartree–Fock in quadruple zeta, MP2's correlation extrapolated from triple and quadruple zeta (both by PySCF), and Psi4's DLPNO-CCSD(T) less its local MP2 in triple zeta, with its normal cut-offs, but for a tight one on pairs and looser ones on triples. The bases are jun-cc-pV(n+d)Z for H, B to F and Al to Cl, cc-pwCVnZ for the d block, and aug-cc-pwCVnZ less its highest diffuse shell for the heavier p block, with core potentials from Cu on. The d block's outer cores and the heavier p block's d shells are correlated, and other cores are frozen. On 14 small reactions of ours, the local approximation was 0.014 eV (0.6% of their mean size) from canonical CCSD(T) on average, and at most 0.04 eV (3%), and bound every complex a little too weakly.", "charges_and_bond_orders": "Charges, Wiberg's bond orders (both in intrinsic atomic orbitals) and frontier levels are ωB97M-V's in SMD. Atoms are numbered by their lines in that point's own structure, and angles are in degrees.", "free_energies": "A free energy adds to each method's energy the zero-point and thermal terms of a rigid rotor and harmonic oscillator, with Grimme's free-rotor entropy for soft modes, at 1 mol/L. Each state is the lowest arrangement that was found for it, with no symmetry number or entropy of conformers, so values are for one bond. Changes of conformer and of hydrogen bonds, the moves of protons away from an intermediate's centre or within the reactants' and products' complexes, and a metal's uptake of water are all taken to be fast.", "barriers_and_rates": "The barrier is the largest rise in free energy along the path, from the separate reactants, their complex, or any intermediate that is reached before that rise's top. B3LYP-D4, with estimated thermal terms, judges which minima off the path are so reached. But where such a minimum seemed deep enough to raise the barrier, and its way in lay within about 30 kJ/mol of that top, ωB97M-V at 25 °C settles it for all methods. Every method's barrier is along the path that is lowest by ωB97M-V, which needn't be its own lowest. Rates are Eyring's, with no tunnelling or recrossing. The continuum is that of pure water at 25 °C at every temperature, which is a rough stand-in for a hot or concentrated bath, and its own entropy is counted in the energy. Bringing molecules together costs a gas's entropy here, so a barrier from the separate reactants probably grows too fast with temperature, by roughly 15 kJ/mol in 100 K, and these rates give no reliable activation energy."}, "known_errors": "These calculations missed their check against measurements, in every method. On 31 measured rates of molecules in water, ωB97M-V's barriers are 13 kJ/mol (17%) off on average, which is over a hundredfold in rate. It orders 49 of 53 clearly different pairs of molecules' rates rightly, but its differences are about as far off as the measured ones are large. Against 19 etch rates of Si, Ge and their compounds, each taken as one site's barrier, it's 27 kJ/mol (30%) off, and orders only 16 of 21 clear pairs rightly, so it doesn't predict selectivities. Its 22 activation energies are 30 kJ/mol (51%) too low on average. No molecule tested an oxidation, fluoride's attack on Si, or any bond of Si or Ge but Si–O, and nothing tested HfO₂, ZrO₂, a low-k film or any III–V compound but AlN. For Si–N bonds, ωB97M-V's barriers are 38 kJ/mol (40%) too low on average against six etch rates of silicon nitride, and they wrongly make it faster than silica in dilute HF. In our own tests, three new searches in place of the one, with an earlier and less thorough way of following them up, moved 102 barriers by 4 kJ/mol (6%) on average, 13 of them by over 10, and by at most 26. Converging and vibrating the structures again in a triple-zeta basis on every atom moved 21 smaller cases' barriers by 1.2 kJ/mol (1.4%) on average, and by at most 4. The forces leave out the grid's response. Adding it, on a finer grid, moved 34 structures' free energies by 0.3 kJ/mol on average (0.4% of a typical barrier), and by at most 3.", "separate_reactants": {"about": "The zero of every level is the cluster alone at 1 mol/L, and the etchant together with its waters at 1 mol/L, each in the continuum. That leaves out the coming together of HF and H₃O⁺ from a dilute bath, whose free energy is +21 kJ/mol by ωB97M-V at 1 mol/L, from three waters round each.", "cluster": {"centre": "Si2", "centre's_charge": 1.74, "centre's_neighbours": [{"atoms": "Si2–N5", "group": "NH(Si), which leaves", "length_ang": 1.733, "bond_order": 0.74, "charge": -1.2, "hydrogen_bonds_accepted": 0}, {"atoms": "Si2–N1", "group": "NH₂", "length_ang": 1.723, "bond_order": 0.79, "charge": -1.05, "hydrogen_bonds_accepted": 0, "angle_from_the_leaving_atom": 103}, {"atoms": "Si2–N3", "group": "NH₂", "length_ang": 1.719, "bond_order": 0.81, "charge": -1.06, "hydrogen_bonds_accepted": 0, "angle_from_the_leaving_atom": 121}, {"atoms": "Si2–N4", "group": "NH₂", "length_ang": 1.72, "bond_order": 0.81, "charge": -1.05, "hydrogen_bonds_accepted": 0, "angle_from_the_leaving_atom": 104}], "highest_filled_eV": -9.282, "lowest_empty_eV": 0.824}, "etchant_with_its_waters": {"molecules": "HF + H₃O⁺ + 3 H₂O", "highest_filled_eV": -12.274, "imaginary_modes_counted_as_real_per_cm": ["30i"]}}, "mechanism": "associative: the centre takes a new group, and the bond breaks afterwards", "lowest_path_found": [{"point": "the reactants' complex", "molecules": "Si₂H₁₂N₄²⁺ + F⁻ + 4 H₂O", "free_energy_at_25_C_kJ_per_mol": {"ωB97M-V": -36.1, "PBE0-D3(BJ)": -44.4, "r²SCAN-D4": -39.8, "LC-ωPBE-D3(BJ)": -42.3, "CCSD(T)": -34.1, "ωB97M-V in C-PCM": -40.5}, "energy_without_thermal_terms_by_ωB97M-V_kJ_per_mol": -106.8, "centre": "Si2", "centre's_charge": 1.8, "centre's_neighbours": [{"atoms": "Si2–N5", "group": "NH(Si), which leaves", "length_ang": 1.682, "bond_order": 0.89, "charge": -1.18, "hydrogen_bonds_accepted": 0}, {"atoms": "Si2–N1", "group": "NH₃", "length_ang": 1.802, "bond_order": 0.62, "charge": -0.83, "hydrogen_bonds_accepted": 0, "angle_from_the_leaving_atom": 114}, {"atoms": "Si2–N3", "group": "NH₂", "length_ang": 1.67, "bond_order": 0.94, "charge": -1.03, "hydrogen_bonds_accepted": 0, "angle_from_the_leaving_atom": 114}, {"atoms": "Si2–N4", "group": "NH₃", "length_ang": 1.813, "bond_order": 0.6, "charge": -0.81, "hydrogen_bonds_accepted": 0, "angle_from_the_leaving_atom": 106}]}, {"point": "saddle 1", "what": "Between the two ends of its descents, Si2–F7 forms.", "unstable_mode_per_cm": "114i", "that_mode_mostly_changes": ["Si2–F7"], "free_energy_at_25_C_kJ_per_mol": {"ωB97M-V": -27.4, "PBE0-D3(BJ)": -22.6, "r²SCAN-D4": -25.5, "LC-ωPBE-D3(BJ)": -26.1, "CCSD(T)": -23.8, "ωB97M-V in C-PCM": -28.6}, "energy_without_thermal_terms_by_ωB97M-V_kJ_per_mol": -108.3, "centre": "Si2", "centre's_charge": 1.79, "centre's_neighbours": [{"atoms": "Si2–N5", "group": "NH(Si), which leaves", "length_ang": 1.683, "bond_order": 0.9, "charge": -1.16, "hydrogen_bonds_accepted": 0}, {"atoms": "Si2–N1", "group": "NH₃", "length_ang": 1.829, "bond_order": 0.57, "charge": -0.79, "hydrogen_bonds_accepted": 0, "angle_from_the_leaving_atom": 113}, {"atoms": "Si2–N3", "group": "NH₂", "length_ang": 1.697, "bond_order": 0.87, "charge": -1.05, "hydrogen_bonds_accepted": 0, "angle_from_the_leaving_atom": 107}, {"atoms": "Si2–N4", "group": "NH₃", "length_ang": 1.821, "bond_order": 0.61, "charge": -0.79, "hydrogen_bonds_accepted": 0, "angle_from_the_leaving_atom": 121}, {"atoms": "Si2–F7", "group": "F", "length_ang": 2.442, "bond_order": 0.12, "charge": -0.67, "hydrogen_bonds_accepted": 2, "angle_from_the_leaving_atom": 76}]}, {"point": "intermediate 1", "what": "an adduct", "molecules": "Si₂H₁₂N₄F⁺ + 4 H₂O", "free_energy_at_25_C_kJ_per_mol": {"ωB97M-V": -113.7, "PBE0-D3(BJ)": -110.2, "r²SCAN-D4": -111.1, "LC-ωPBE-D3(BJ)": -113.3, "CCSD(T)": -119.0, "ωB97M-V in C-PCM": -117.8}, "energy_without_thermal_terms_by_ωB97M-V_kJ_per_mol": -200.2, "centre": "Si2", "centre's_charge": 1.79, "centre's_neighbours": [{"atoms": "Si2–N5", "group": "NH(Si), which leaves", "length_ang": 1.717, "bond_order": 0.81, "charge": -1.17, "hydrogen_bonds_accepted": 0}, {"atoms": "Si2–N1", "group": "NH₂", "length_ang": 1.728, "bond_order": 0.8, "charge": -1.0, "hydrogen_bonds_accepted": 1, "angle_from_the_leaving_atom": 131}, {"atoms": "Si2–N3", "group": "NH₃", "length_ang": 1.873, "bond_order": 0.52, "charge": -0.78, "hydrogen_bonds_accepted": 0, "angle_from_the_leaving_atom": 115}, {"atoms": "Si2–N4", "group": "NH₃", "length_ang": 1.969, "bond_order": 0.46, "charge": -0.78, "hydrogen_bonds_accepted": 0, "angle_from_the_leaving_atom": 91}, {"atoms": "Si2–F7", "group": "F", "length_ang": 1.706, "bond_order": 0.49, "charge": -0.63, "hydrogen_bonds_accepted": 0, "angle_from_the_leaving_atom": 92}]}, {"point": "saddle 2", "what": "Between the two ends of its descents, Si2–O8 forms.", "unstable_mode_per_cm": "47i", "that_mode_mostly_changes": ["Si2–O8"], "free_energy_at_25_C_kJ_per_mol": {"ωB97M-V": -83.0, "PBE0-D3(BJ)": -73.4, "r²SCAN-D4": -78.7, "LC-ωPBE-D3(BJ)": -80.3, "CCSD(T)": -84.4, "ωB97M-V in C-PCM": -85.1}, "energy_without_thermal_terms_by_ωB97M-V_kJ_per_mol": -165.1, "centre": "Si2", "centre's_charge": 1.8, "centre's_neighbours": [{"atoms": "Si2–N5", "group": "NH(Si), which leaves", "length_ang": 1.727, "bond_order": 0.75, "charge": -1.2, "hydrogen_bonds_accepted": 0}, {"atoms": "Si2–N1", "group": "NH₃", "length_ang": 1.949, "bond_order": 0.46, "charge": -0.76, "hydrogen_bonds_accepted": 0, "angle_from_the_leaving_atom": 99}, {"atoms": "Si2–N3", "group": "NH₂", "length_ang": 1.764, "bond_order": 0.73, "charge": -1.0, "hydrogen_bonds_accepted": 1, "angle_from_the_leaving_atom": 105}, {"atoms": "Si2–N4", "group": "NH₃", "length_ang": 1.941, "bond_order": 0.47, "charge": -0.75, "hydrogen_bonds_accepted": 0, "angle_from_the_leaving_atom": 101}, {"atoms": "Si2–F7", "group": "F", "length_ang": 1.671, "bond_order": 0.55, "charge": -0.61, "hydrogen_bonds_accepted": 0, "angle_from_the_leaving_atom": 101}, {"atoms": "Si2–O8", "group": "OH₂", "length_ang": 2.618, "bond_order": 0.12, "charge": -0.78, "hydrogen_bonds_accepted": 0, "angle_from_the_leaving_atom": 174}]}, {"point": "intermediate 2", "what": "an adduct", "molecules": "Si₂H₁₄N₄OF⁺ + 3 H₂O", "free_energy_at_25_C_kJ_per_mol": {"ωB97M-V": -90.7, "PBE0-D3(BJ)": -83.9, "r²SCAN-D4": -90.9, "LC-ωPBE-D3(BJ)": -91.1, "CCSD(T)": -92.3, "ωB97M-V in C-PCM": -94.2}, "energy_without_thermal_terms_by_ωB97M-V_kJ_per_mol": -179.2, "centre": "Si2", "centre's_charge": 1.76, "centre's_neighbours": [{"atoms": "Si2–N5", "group": "NH(Si), which leaves", "length_ang": 1.767, "bond_order": 0.69, "charge": -1.19, "hydrogen_bonds_accepted": 0}, {"atoms": "Si2–N1", "group": "NH₃", "length_ang": 1.968, "bond_order": 0.44, "charge": -0.75, "hydrogen_bonds_accepted": 0, "angle_from_the_leaving_atom": 95}, {"atoms": "Si2–N3", "group": "NH₂", "length_ang": 1.796, "bond_order": 0.68, "charge": -0.99, "hydrogen_bonds_accepted": 1, "angle_from_the_leaving_atom": 97}, {"atoms": "Si2–N4", "group": "NH₃", "length_ang": 1.962, "bond_order": 0.45, "charge": -0.74, "hydrogen_bonds_accepted": 0, "angle_from_the_leaving_atom": 95}, {"atoms": "Si2–F7", "group": "F", "length_ang": 1.71, "bond_order": 0.49, "charge": -0.63, "hydrogen_bonds_accepted": 0, "angle_from_the_leaving_atom": 93}, {"atoms": "Si2–O8", "group": "OH₂", "length_ang": 1.96, "bond_order": 0.37, "charge": -0.7, "hydrogen_bonds_accepted": 0, "angle_from_the_leaving_atom": 175}]}, {"point": "saddle 3", "what": "Between the two ends of its descents, H14 moves from O11 to N3 and H30 moves from O8 to O11.", "unstable_mode_per_cm": "1027i", "that_mode_mostly_changes": ["N3–H14", "O11–H14"], "free_energy_at_25_C_kJ_per_mol": {"ωB97M-V": -83.5, "PBE0-D3(BJ)": -82.4, "r²SCAN-D4": -92.1, "LC-ωPBE-D3(BJ)": -89.0, "CCSD(T)": -84.1, "ωB97M-V in C-PCM": -92.1}, "energy_without_thermal_terms_by_ωB97M-V_kJ_per_mol": -157.6, "centre": "Si2", "centre's_charge": 1.76, "centre's_neighbours": [{"atoms": "Si2–N5", "group": "NH(Si), which leaves", "length_ang": 1.772, "bond_order": 0.69, "charge": -1.19, "hydrogen_bonds_accepted": 0}, {"atoms": "Si2–N1", "group": "NH₃", "length_ang": 1.939, "bond_order": 0.47, "charge": -0.76, "hydrogen_bonds_accepted": 0, "angle_from_the_leaving_atom": 96}, {"atoms": "Si2–N3", "group": "NH₂", "length_ang": 1.854, "bond_order": 0.59, "charge": -0.9, "hydrogen_bonds_accepted": 1, "angle_from_the_leaving_atom": 97}, {"atoms": "Si2–N4", "group": "NH₃", "length_ang": 1.963, "bond_order": 0.45, "charge": -0.75, "hydrogen_bonds_accepted": 0, "angle_from_the_leaving_atom": 94}, {"atoms": "Si2–F7", "group": "F", "length_ang": 1.701, "bond_order": 0.5, "charge": -0.63, "hydrogen_bonds_accepted": 0, "angle_from_the_leaving_atom": 91}, {"atoms": "Si2–O8", "group": "OH₂", "length_ang": 1.906, "bond_order": 0.41, "charge": -0.72, "hydrogen_bonds_accepted": 0, "angle_from_the_leaving_atom": 175}], "other_changing_bonds": [{"atoms": "N3–H14", "length_ang": 1.315, "bond_order": 0.42}, {"atoms": "O11–H14", "length_ang": 1.199, "bond_order": 0.45}]}, {"point": "intermediate 3", "what": "an adduct", "molecules": "Si₂H₁₄N₄OF⁺ + 3 H₂O", "free_energy_at_25_C_kJ_per_mol": {"ωB97M-V": -161.7, "PBE0-D3(BJ)": -151.5, "r²SCAN-D4": -159.7, "LC-ωPBE-D3(BJ)": -161.9, "CCSD(T)": -165.6, "ωB97M-V in C-PCM": -167.6}, "energy_without_thermal_terms_by_ωB97M-V_kJ_per_mol": -253.0, "centre": "Si2", "centre's_charge": 1.78, "centre's_neighbours": [{"atoms": "Si2–N5", "group": "NH(Si), which leaves", "length_ang": 1.772, "bond_order": 0.68, "charge": -1.19, "hydrogen_bonds_accepted": 0}, {"atoms": "Si2–N1", "group": "NH₃", "length_ang": 1.972, "bond_order": 0.44, "charge": -0.75, "hydrogen_bonds_accepted": 0, "angle_from_the_leaving_atom": 94}, {"atoms": "Si2–N3", "group": "NH₃", "length_ang": 1.968, "bond_order": 0.44, "charge": -0.76, "hydrogen_bonds_accepted": 0, "angle_from_the_leaving_atom": 94}, {"atoms": "Si2–N4", "group": "NH₃", "length_ang": 1.998, "bond_order": 0.45, "charge": -0.76, "hydrogen_bonds_accepted": 0, "angle_from_the_leaving_atom": 175}, {"atoms": "Si2–F7", "group": "F", "length_ang": 1.712, "bond_order": 0.48, "charge": -0.64, "hydrogen_bonds_accepted": 0, "angle_from_the_leaving_atom": 91}, {"atoms": "Si2–O8", "group": "OH", "length_ang": 1.72, "bond_order": 0.62, "charge": -0.91, "hydrogen_bonds_accepted": 1, "angle_from_the_leaving_atom": 94}]}, {"point": "saddle 4", "what": "Between the two ends of its descents, H23 moves from O9 to N5.", "unstable_mode_per_cm": "615i", "that_mode_mostly_changes": ["O9–H23", "N5–H23"], "free_energy_at_25_C_kJ_per_mol": {"ωB97M-V": -116.0, "PBE0-D3(BJ)": -116.9, "r²SCAN-D4": -126.7, "LC-ωPBE-D3(BJ)": -123.8, "CCSD(T)": -115.5, "ωB97M-V in C-PCM": -118.6}, "energy_without_thermal_terms_by_ωB97M-V_kJ_per_mol": -205.9, "note": "By ωB97M-V, with the thermal terms, it lies under a neighbouring minimum, and so is no barrier from that side.", "centre": "Si2", "centre's_charge": 1.78, "centre's_neighbours": [{"atoms": "Si2–N5", "group": "NH₂(Si), which leaves", "length_ang": 1.885, "bond_order": 0.55, "charge": -1.01, "hydrogen_bonds_accepted": 0}, {"atoms": "Si2–N1", "group": "NH₃", "length_ang": 1.975, "bond_order": 0.45, "charge": -0.76, "hydrogen_bonds_accepted": 0, "angle_from_the_leaving_atom": 174}, {"atoms": "Si2–N3", "group": "NH₃", "length_ang": 1.933, "bond_order": 0.48, "charge": -0.77, "hydrogen_bonds_accepted": 0, "angle_from_the_leaving_atom": 93}, {"atoms": "Si2–N4", "group": "NH₃", "length_ang": 1.957, "bond_order": 0.48, "charge": -0.76, "hydrogen_bonds_accepted": 0, "angle_from_the_leaving_atom": 88}, {"atoms": "Si2–F7", "group": "F", "length_ang": 1.69, "bond_order": 0.52, "charge": -0.64, "hydrogen_bonds_accepted": 0, "angle_from_the_leaving_atom": 92}, {"atoms": "Si2–O8", "group": "OH", "length_ang": 1.712, "bond_order": 0.63, "charge": -0.92, "hydrogen_bonds_accepted": 0, "angle_from_the_leaving_atom": 95}], "other_changing_bonds": [{"atoms": "N5–H23", "length_ang": 1.198, "bond_order": 0.53}, {"atoms": "O9–H23", "length_ang": 1.345, "bond_order": 0.32}]}, {"point": "intermediate 4", "what": "an adduct", "molecules": "Si₂H₁₅N₄OF²⁺ + OH⁻ + 2 H₂O", "free_energy_at_25_C_kJ_per_mol": {"ωB97M-V": -111.4, "PBE0-D3(BJ)": -111.1, "r²SCAN-D4": -119.9, "LC-ωPBE-D3(BJ)": -118.9, "CCSD(T)": -111.0, "ωB97M-V in C-PCM": -113.8}, "energy_without_thermal_terms_by_ωB97M-V_kJ_per_mol": -206.8, "centre": "Si2", "centre's_charge": 1.78, "centre's_neighbours": [{"atoms": "Si2–N5", "group": "NH₂(Si), which leaves", "length_ang": 1.911, "bond_order": 0.51, "charge": -0.96, "hydrogen_bonds_accepted": 0}, {"atoms": "Si2–N1", "group": "NH₃", "length_ang": 1.965, "bond_order": 0.46, "charge": -0.76, "hydrogen_bonds_accepted": 0, "angle_from_the_leaving_atom": 174}, {"atoms": "Si2–N3", "group": "NH₃", "length_ang": 1.925, "bond_order": 0.49, "charge": -0.77, "hydrogen_bonds_accepted": 0, "angle_from_the_leaving_atom": 92}, {"atoms": "Si2–N4", "group": "NH₃", "length_ang": 1.949, "bond_order": 0.49, "charge": -0.77, "hydrogen_bonds_accepted": 0, "angle_from_the_leaving_atom": 87}, {"atoms": "Si2–F7", "group": "F", "length_ang": 1.687, "bond_order": 0.52, "charge": -0.63, "hydrogen_bonds_accepted": 0, "angle_from_the_leaving_atom": 91}, {"atoms": "Si2–O8", "group": "OH", "length_ang": 1.709, "bond_order": 0.63, "charge": -0.92, "hydrogen_bonds_accepted": 0, "angle_from_the_leaving_atom": 94}]}, {"point": "saddle 5", "what": "Between the two ends of its descents, H28 moves from N4 to O10.", "unstable_mode_per_cm": "978i", "that_mode_mostly_changes": ["O10–H28", "N4–H28"], "free_energy_at_25_C_kJ_per_mol": {"ωB97M-V": -107.1, "PBE0-D3(BJ)": -107.7, "r²SCAN-D4": -116.4, "LC-ωPBE-D3(BJ)": -114.3, "CCSD(T)": -106.8, "ωB97M-V in C-PCM": -112.6}, "energy_without_thermal_terms_by_ωB97M-V_kJ_per_mol": -194.7, "centre": "Si2", "centre's_charge": 1.78, "centre's_neighbours": [{"atoms": "Si2–N5", "group": "NH₂(Si), which leaves", "length_ang": 1.952, "bond_order": 0.47, "charge": -0.94, "hydrogen_bonds_accepted": 0}, {"atoms": "Si2–N1", "group": "NH₃", "length_ang": 1.942, "bond_order": 0.47, "charge": -0.76, "hydrogen_bonds_accepted": 0, "angle_from_the_leaving_atom": 93}, {"atoms": "Si2–N3", "group": "NH₃", "length_ang": 1.973, "bond_order": 0.45, "charge": -0.76, "hydrogen_bonds_accepted": 0, "angle_from_the_leaving_atom": 90}, {"atoms": "Si2–N4", "group": "NH₃", "length_ang": 1.865, "bond_order": 0.58, "charge": -0.87, "hydrogen_bonds_accepted": 0, "angle_from_the_leaving_atom": 88}, {"atoms": "Si2–F7", "group": "F", "length_ang": 1.693, "bond_order": 0.51, "charge": -0.64, "hydrogen_bonds_accepted": 0, "angle_from_the_leaving_atom": 179}, {"atoms": "Si2–O8", "group": "OH", "length_ang": 1.718, "bond_order": 0.62, "charge": -0.92, "hydrogen_bonds_accepted": 0, "angle_from_the_leaving_atom": 86}], "other_changing_bonds": [{"atoms": "N4–H28", "length_ang": 1.272, "bond_order": 0.46}, {"atoms": "O10–H28", "length_ang": 1.247, "bond_order": 0.41}]}, {"point": "intermediate 5", "what": "an adduct", "molecules": "Si₂H₁₄N₄OF⁺ + 3 H₂O", "free_energy_at_25_C_kJ_per_mol": {"ωB97M-V": -121.4, "PBE0-D3(BJ)": -111.9, "r²SCAN-D4": -120.4, "LC-ωPBE-D3(BJ)": -122.9, "CCSD(T)": -124.2, "ωB97M-V in C-PCM": -119.7}, "energy_without_thermal_terms_by_ωB97M-V_kJ_per_mol": -221.7, "centre": "Si2", "centre's_charge": 1.77, "centre's_neighbours": [{"atoms": "Si2–N5", "group": "NH₂(Si), which leaves", "length_ang": 2.003, "bond_order": 0.43, "charge": -0.92, "hydrogen_bonds_accepted": 0}, {"atoms": "Si2–N1", "group": "NH₂", "length_ang": 1.797, "bond_order": 0.67, "charge": -0.99, "hydrogen_bonds_accepted": 1, "angle_from_the_leaving_atom": 93}, {"atoms": "Si2–N3", "group": "NH₃", "length_ang": 1.966, "bond_order": 0.46, "charge": -0.74, "hydrogen_bonds_accepted": 0, "angle_from_the_leaving_atom": 170}, {"atoms": "Si2–N4", "group": "NH₃", "length_ang": 1.959, "bond_order": 0.47, "charge": -0.76, "hydrogen_bonds_accepted": 0, "angle_from_the_leaving_atom": 90}, {"atoms": "Si2–F7", "group": "F", "length_ang": 1.715, "bond_order": 0.49, "charge": -0.63, "hydrogen_bonds_accepted": 0, "angle_from_the_leaving_atom": 86}, {"atoms": "Si2–O8", "group": "OH", "length_ang": 1.724, "bond_order": 0.62, "charge": -0.9, "hydrogen_bonds_accepted": 1, "angle_from_the_leaving_atom": 92}]}, {"point": "saddle 6", "what": "Between the two ends of its descents, Si2–N5 breaks.", "unstable_mode_per_cm": "106i", "that_mode_mostly_changes": ["Si2–N5"], "free_energy_at_25_C_kJ_per_mol": {"ωB97M-V": -105.8, "PBE0-D3(BJ)": -95.7, "r²SCAN-D4": -103.1, "LC-ωPBE-D3(BJ)": -101.3, "CCSD(T)": -106.5, "ωB97M-V in C-PCM": -113.4}, "energy_without_thermal_terms_by_ωB97M-V_kJ_per_mol": -193.6, "centre": "Si2", "centre's_charge": 1.81, "centre's_neighbours": [{"atoms": "Si2–N5", "group": "NH₂(Si), which leaves", "length_ang": 2.707, "bond_order": 0.12, "charge": -0.99, "hydrogen_bonds_accepted": 0}, {"atoms": "Si2–N1", "group": "NH₃", "length_ang": 1.875, "bond_order": 0.52, "charge": -0.78, "hydrogen_bonds_accepted": 0, "angle_from_the_leaving_atom": 177}, {"atoms": "Si2–N3", "group": "NH₃", "length_ang": 1.949, "bond_order": 0.46, "charge": -0.77, "hydrogen_bonds_accepted": 0, "angle_from_the_leaving_atom": 87}, {"atoms": "Si2–N4", "group": "NH₂", "length_ang": 1.76, "bond_order": 0.74, "charge": -0.98, "hydrogen_bonds_accepted": 1, "angle_from_the_leaving_atom": 80}, {"atoms": "Si2–F7", "group": "F", "length_ang": 1.689, "bond_order": 0.53, "charge": -0.63, "hydrogen_bonds_accepted": 0, "angle_from_the_leaving_atom": 89}, {"atoms": "Si2–O8", "group": "OH", "length_ang": 1.684, "bond_order": 0.7, "charge": -0.91, "hydrogen_bonds_accepted": 0, "angle_from_the_leaving_atom": 77}]}, {"point": "the products' complex", "molecules": "SiH₁₁N₃O₂F⁺ + SiH₅N + 2 H₂O", "free_energy_at_25_C_kJ_per_mol": {"ωB97M-V": -197.0, "PBE0-D3(BJ)": -187.2, "r²SCAN-D4": -195.9, "LC-ωPBE-D3(BJ)": -197.7, "CCSD(T)": -201.3, "ωB97M-V in C-PCM": -203.9}, "energy_without_thermal_terms_by_ωB97M-V_kJ_per_mol": -287.1, "centre": "Si2", "centre's_charge": 1.83, "centre's_neighbours": [{"atoms": "Si2–N5", "group": "NH₂(Si), which leaves", "length_ang": 4.119, "bond_order": 0, "charge": -1.02, "hydrogen_bonds_accepted": 1}, {"atoms": "Si2–N1", "group": "NH₃", "length_ang": 1.94, "bond_order": 0.47, "charge": -0.76, "hydrogen_bonds_accepted": 0}, {"atoms": "Si2–N3", "group": "NH₃", "length_ang": 1.967, "bond_order": 0.44, "charge": -0.75, "hydrogen_bonds_accepted": 0}, {"atoms": "Si2–N4", "group": "NH₃", "length_ang": 1.948, "bond_order": 0.46, "charge": -0.76, "hydrogen_bonds_accepted": 0}, {"atoms": "Si2–F7", "group": "F", "length_ang": 1.708, "bond_order": 0.5, "charge": -0.65, "hydrogen_bonds_accepted": 0}, {"atoms": "Si2–O8", "group": "OH", "length_ang": 1.729, "bond_order": 0.59, "charge": -0.91, "hydrogen_bonds_accepted": 1}, {"atoms": "Si2–O10", "group": "OH", "length_ang": 1.719, "bond_order": 0.63, "charge": -0.95, "hydrogen_bonds_accepted": 0}]}], "another_path": {"mechanism": "associative: the centre takes a new group, and the bond breaks afterwards", "points": ["the reactants' complex", "saddle 1", "intermediate 1", "saddle 2", "intermediate 2", "saddle 3", "intermediate 3", "saddle 4", "intermediate 4", {"point": "saddle 7", "what": "Between the two ends of its descents, H29 moves from O8 to O10.", "unstable_mode_per_cm": "584i", "that_mode_mostly_changes": ["O10–H29", "O8–H29"], "free_energy_at_25_C_kJ_per_mol": {"ωB97M-V": -103.4, "PBE0-D3(BJ)": -102.3, "r²SCAN-D4": -113.2, "LC-ωPBE-D3(BJ)": -110.3, "CCSD(T)": -103.7, "ωB97M-V in C-PCM": -103.4}, "energy_without_thermal_terms_by_ωB97M-V_kJ_per_mol": -191.2, "centre": "Si2", "centre's_charge": 1.78, "centre's_neighbours": [{"atoms": "Si2–N5", "group": "NH₂(Si), which leaves", "length_ang": 1.968, "bond_order": 0.47, "charge": -0.94, "hydrogen_bonds_accepted": 0}, {"atoms": "Si2–N1", "group": "NH₃", "length_ang": 1.935, "bond_order": 0.49, "charge": -0.76, "hydrogen_bonds_accepted": 0, "angle_from_the_leaving_atom": 175}, {"atoms": "Si2–N3", "group": "NH₃", "length_ang": 1.943, "bond_order": 0.48, "charge": -0.76, "hydrogen_bonds_accepted": 0, "angle_from_the_leaving_atom": 90}, {"atoms": "Si2–N4", "group": "NH₃", "length_ang": 1.961, "bond_order": 0.47, "charge": -0.75, "hydrogen_bonds_accepted": 0, "angle_from_the_leaving_atom": 88}, {"atoms": "Si2–F7", "group": "F", "length_ang": 1.704, "bond_order": 0.49, "charge": -0.63, "hydrogen_bonds_accepted": 0, "angle_from_the_leaving_atom": 88}, {"atoms": "Si2–O8", "group": "OH", "length_ang": 1.664, "bond_order": 0.71, "charge": -0.99, "hydrogen_bonds_accepted": 1, "angle_from_the_leaving_atom": 92}], "other_changing_bonds": [{"atoms": "O8–H29", "length_ang": 1.137, "bond_order": 0.5}, {"atoms": "O10–H29", "length_ang": 1.308, "bond_order": 0.36}]}, {"point": "intermediate 6", "what": "an adduct", "molecules": "Si₂H₁₄N₄OF⁺ + 3 H₂O", "free_energy_at_25_C_kJ_per_mol": {"ωB97M-V": -112.7, "PBE0-D3(BJ)": -108.9, "r²SCAN-D4": -118.9, "LC-ωPBE-D3(BJ)": -117.7, "CCSD(T)": -113.9, "ωB97M-V in C-PCM": -113.0}, "energy_without_thermal_terms_by_ωB97M-V_kJ_per_mol": -208.2, "centre": "Si2", "centre's_charge": 1.77, "centre's_neighbours": [{"atoms": "Si2–N5", "group": "NH₂(Si), which leaves", "length_ang": 1.976, "bond_order": 0.45, "charge": -0.93, "hydrogen_bonds_accepted": 0}, {"atoms": "Si2–N1", "group": "NH₃", "length_ang": 1.971, "bond_order": 0.45, "charge": -0.75, "hydrogen_bonds_accepted": 0, "angle_from_the_leaving_atom": 171}, {"atoms": "Si2–N3", "group": "NH₃", "length_ang": 1.958, "bond_order": 0.46, "charge": -0.75, "hydrogen_bonds_accepted": 0, "angle_from_the_leaving_atom": 91}, {"atoms": "Si2–N4", "group": "NH₃", "length_ang": 1.966, "bond_order": 0.46, "charge": -0.75, "hydrogen_bonds_accepted": 0, "angle_from_the_leaving_atom": 91}, {"atoms": "Si2–F7", "group": "F", "length_ang": 1.722, "bond_order": 0.48, "charge": -0.63, "hydrogen_bonds_accepted": 0, "angle_from_the_leaving_atom": 86}, {"atoms": "Si2–O8", "group": "O", "length_ang": 1.625, "bond_order": 0.83, "charge": -1.1, "hydrogen_bonds_accepted": 2, "angle_from_the_leaving_atom": 94}]}, {"point": "saddle 8", "what": "Between the two ends of its descents, Si2–N5 breaks.", "unstable_mode_per_cm": "52i", "that_mode_mostly_changes": ["Si2–N5"], "free_energy_at_25_C_kJ_per_mol": {"ωB97M-V": -94.7, "PBE0-D3(BJ)": -88.2, "r²SCAN-D4": -100.0, "LC-ωPBE-D3(BJ)": -93.7, "CCSD(T)": -95.9, "ωB97M-V in C-PCM": -93.3}, "energy_without_thermal_terms_by_ωB97M-V_kJ_per_mol": -178.9, "centre": "Si2", "centre's_charge": 1.83, "centre's_neighbours": [{"atoms": "Si2–N5", "group": "NH₂(Si), which leaves", "length_ang": 2.93, "bond_order": 0.08, "charge": -1.01, "hydrogen_bonds_accepted": 0}, {"atoms": "Si2–N1", "group": "NH₃", "length_ang": 1.865, "bond_order": 0.53, "charge": -0.79, "hydrogen_bonds_accepted": 0, "angle_from_the_leaving_atom": 173}, {"atoms": "Si2–N3", "group": "NH₃", "length_ang": 1.947, "bond_order": 0.46, "charge": -0.75, "hydrogen_bonds_accepted": 0, "angle_from_the_leaving_atom": 87}, {"atoms": "Si2–N4", "group": "NH₃", "length_ang": 1.948, "bond_order": 0.47, "charge": -0.76, "hydrogen_bonds_accepted": 0, "angle_from_the_leaving_atom": 88}, {"atoms": "Si2–F7", "group": "F", "length_ang": 1.654, "bond_order": 0.56, "charge": -0.6, "hydrogen_bonds_accepted": 0, "angle_from_the_leaving_atom": 73}, {"atoms": "Si2–O8", "group": "O", "length_ang": 1.585, "bond_order": 0.97, "charge": -1.08, "hydrogen_bonds_accepted": 2, "angle_from_the_leaving_atom": 78}]}, "the products' complex"]}, "net_reaction": {"about": "That bond's reaction with the neutral reagent, between separate molecules in the continuum with no explicit water, each at 1 mol/L but for water, which is pure. Against eight measured equilibria, ωB97M-V's net reactions are 28 kJ/mol (109%) too favourable for the four in which HF replaces a borate's OH, and 6 (47%) off on average for the rest. Against the NBS tables (Wagman et al., J. Phys. Chem. Ref. Data 11, Suppl. 2, 1982), ωB97M-V in SMD hydrates a lone HF 14 kJ/mol (43%) too weakly, and a water 4 kJ/mol (16%) too strongly, which by itself makes the side with HF too high.", "smiles": "F + N[Si](N)(N)N[SiH3] >> N[SiH3] + N[Si](N)(N)F", "free_energy_at_25_C_kJ_per_mol": {"ωB97M-V": -86.1, "PBE0-D3(BJ)": -81.1, "r²SCAN-D4": -89.2, "LC-ωPBE-D3(BJ)": -81.9, "CCSD(T)": -83.0, "ωB97M-V in C-PCM": -86.6}, "energy_without_thermal_terms_by_ωB97M-V_kJ_per_mol": -73.3}, "other_saddles_or_held_points": {"about": "These are the structures' own B3LYP-D4 energies, with no thermal terms, above the reactants' complex. None is on the paths above.", "list": [{"between": ["the products' complex", "intermediate 4"], "is_a_saddle": true, "energy_kJ_per_mol": -13.0, "changing_bonds_ang": ["Si–N 2.91"]}, {"between": ["intermediate 2", "an adduct"], "is_a_saddle": true, "energy_kJ_per_mol": -6.7, "changing_bonds_ang": ["N–H 1.23", "O–H 1.29"]}, {"between": ["intermediate 3", "an adduct"], "is_a_saddle": true, "energy_kJ_per_mol": -6.4, "changing_bonds_ang": ["O–H 1.23", "O–H 1.05", "O–H 1.18", "O–H 1.44", "O–H 1.48", "O–H 1.06"]}, {"between": ["intermediate 3", "intermediate 1"], "is_a_saddle": true, "energy_kJ_per_mol": -3.3, "changing_bonds_ang": ["Si–O 1.97", "N–H 1.31", "O–H 1.03", "O–H 1.20", "O–H 1.52"]}, {"between": ["intermediate 1", "an adduct"], "is_a_saddle": true, "energy_kJ_per_mol": -2.0, "changing_bonds_ang": ["N–H 1.67", "O–H 1.03", "O–H 1.27", "O–H 1.16"]}, {"between": ["intermediate 5", "intermediate 2"], "is_a_saddle": true, "energy_kJ_per_mol": 10.8, "changing_bonds_ang": ["N–H 1.58", "O–H 1.48", "O–H 1.18", "O–H 1.04", "O–H 1.06", "O–H 1.24"]}, {"between": ["the reactants' complex", "an adduct"], "is_a_saddle": true, "energy_kJ_per_mol": 36.6, "changing_bonds_ang": ["Si–F 2.31", "F–H 1.14", "O–H 1.20"]}]}, "starts_in_the_search": 9131, "doubts": ["Some of these results are doubtful; see the notes after them."], "series": ["Si–NHSiH₃, with NH₂ or OH on the centre, in which what changes is the number of OH groups on the centre", "Si–NHSiH₃, with NH₂ or F on the centre, in which what changes is the number of F groups on the centre", "Si–NHSiH₃, with NH₂ or H on the centre, in which what changes is the number of H groups on the centre", "Si–NHSiH₃, with NH₂ or CH₃ on the centre, in which what changes is the number of CH₃ groups on the centre", "Si–NHSiH₃, with NH₂ or SiH₃ on the centre, in which what changes is the number of SiH₃ groups on the centre", "Si–NHSiH₃, with NH₂ or OSiH₃ on the centre, in which what changes is the number of OSiH₃ groups on the centre", "Si(NH₂)–NHSiH₃, with NH₂ or NHSiH₃ on the centre, in which what changes is the number of NHSiH₃ groups on the centre", "Si(NH₂)₃ bound to N, in which what changes is the group that leaves", "Si(NH₂)₃ bound to SiH₃ through a bridge, in which what changes is the bridge", "Si(NH₂)₃–NHSiH₃ with each etchant"], "structures_ang": {"the separate cluster": ["N -0.501 1.489 0.628", "Si 0.413 0.029 0.599", "N 2.025 0.571 0.354", "N 0.536 -1.035 1.945", "N -0.399 -0.903 -0.616", "Si -1.293 -0.331 -1.976", "H -0.137 2.301 1.121", "H -1.515 1.454 0.710", "H 2.795 -0.093 0.399", "H 2.219 1.297 -0.332", "H -0.263 -1.604 2.216", "H 1.068 -0.753 2.766", "H -0.229 -1.908 -0.598", "H -1.598 -1.494 -2.849", "H -0.539 0.672 -2.774", "H -2.581 0.309 -1.592"], "the reactants' complex": ["N -0.494 0.062 -1.194", "Si -0.073 1.264 0.080", "N 0.916 2.386 -0.664", "N 0.730 0.184 1.295", "N -1.401 1.926 0.874", "Si -2.391 3.304 0.446", "F -1.488 -2.156 -0.265", "O 2.440 -1.649 0.028", "O 1.987 -0.505 -2.409", "O 0.640 -3.633 -0.106", "O -1.238 -1.544 2.238", "H -0.924 -0.854 -0.817", "H 0.355 -0.205 -1.757", "H 1.520 2.153 -1.450", "H 1.172 3.267 -0.225", "H 1.452 -0.456 0.871", "H 1.202 0.720 2.034", "H -1.710 1.426 1.713", "H -2.029 4.505 1.239", "H -3.810 2.968 0.707", "H -2.177 3.586 -0.991", "H 0.025 -0.446 1.772", "H 1.847 -2.451 -0.009", "H 3.275 -1.942 0.423", "H -1.173 0.452 -1.860", "H 2.317 -0.977 -1.607", "H 2.015 -1.159 -3.123", "H 0.706 -4.181 -0.902", "H -0.205 -3.111 -0.209", "H -1.453 -1.835 1.307", "H -2.033 -1.096 2.563"], "saddle 1": ["N -0.007 0.531 -1.657", "Si 0.051 1.367 -0.032", "N 1.057 2.722 -0.214", "N 1.093 0.314 1.027", "N -1.450 1.920 0.489", "Si -3.015 1.157 0.626", "F -1.245 -0.675 0.302", "O 2.093 -2.019 -0.221", "O 2.565 -0.348 -2.307", "O -0.393 -2.971 -0.600", "O -0.673 -1.097 2.817", "H -0.629 -0.285 -1.637", "H 0.945 0.209 -1.981", "H 0.714 3.569 -0.661", "H 2.066 2.633 -0.323", "H 1.888 0.840 1.409", "H 0.558 -0.066 1.838", "H -1.452 2.917 0.713", "H -3.459 0.474 -0.609", "H -3.933 2.315 0.828", "H -3.191 0.285 1.809", "H 1.493 -0.536 0.554", "H 2.685 -2.603 0.276", "H 1.239 -2.514 -0.348", "H -0.355 1.174 -2.381", "H 2.542 -1.066 -1.630", "H 2.651 -0.798 -3.161", "H -0.800 -2.142 -0.230", "H -0.697 -3.688 -0.023", "H -1.094 -1.034 1.923", "H -1.249 -0.585 3.404"], "intermediate 1": ["N 1.255 -1.906 -0.429", "Si 1.285 -0.258 0.090", "N -0.090 0.196 1.278", "N 0.015 0.195 -1.345", "N 2.307 1.049 -0.350", "Si 3.759 1.550 0.458", "F 2.257 -0.645 1.437", "O -3.698 0.929 0.033", "O -1.114 -3.089 0.642", "O -1.433 2.436 0.164", "O -2.458 -1.320 -0.929", "H 2.002 -2.510 -0.089", "H 1.032 -2.139 -1.395", "H -0.817 -0.530 1.322", "H 0.263 0.309 2.234", "H -0.848 -0.380 -1.327", "H -0.295 1.173 -1.296", "H 2.070 1.601 -1.173", "H 4.804 0.495 0.481", "H 4.288 2.712 -0.302", "H 3.517 1.980 1.859", "H -1.565 3.236 0.693", "H -4.374 1.185 -0.613", "H -3.315 0.085 -0.314", "H 0.435 0.067 -2.272", "H -0.234 -2.730 0.355", "H -2.082 -1.999 -0.313", "H -1.144 -2.956 1.601", "H -2.322 2.001 0.107", "H -2.925 -1.818 -1.617", "H -0.575 1.082 1.011"], "saddle 2": ["N 0.181 -1.661 2.309", "Si 0.659 -1.002 0.538", "N -0.353 0.432 0.719", "N 0.589 -0.758 -1.386", "N 2.261 -0.452 0.874", "Si 2.857 1.108 1.298", "F 0.952 -2.608 0.184", "O -1.688 -2.073 0.095", "O -3.098 -0.288 -1.413", "O 0.131 2.712 -0.823", "O -1.507 1.536 -2.687", "H 0.213 -0.932 3.029", "H -0.771 -2.042 2.307", "H -2.538 0.401 -1.855", "H -1.227 0.413 0.194", "H 0.750 0.216 -1.660", "H -0.312 -1.032 -1.791", "H 2.977 -1.179 0.829", "H 4.204 0.934 1.901", "H 1.969 1.776 2.283", "H 3.000 2.032 0.141", "H -0.597 0.691 1.675", "H -0.250 3.479 -0.370", "H 0.805 -2.412 2.619", "H -3.751 0.208 -0.898", "H 0.051 1.958 -0.174", "H -2.249 -1.480 -0.465", "H -0.941 2.039 -2.049", "H 1.303 -1.324 -1.853", "H -1.614 -2.902 -0.401", "H -2.009 2.210 -3.171"], "intermediate 2": ["N -0.250 -1.353 2.384", "Si 0.299 -0.670 0.621", "N -0.479 0.928 0.882", "N 0.630 -0.278 -1.273", "N 1.920 -0.207 1.148", "Si 3.325 -1.187 1.220", "F 0.784 -2.274 0.280", "O -1.446 -1.333 0.023", "O -3.036 0.198 -1.290", "O 0.001 2.880 -0.964", "O -1.486 1.711 -2.897", "H -1.252 -1.555 2.445", "H 0.242 -2.218 2.628", "H -2.515 0.760 -1.927", "H -1.499 0.923 0.927", "H 1.087 -1.064 -1.743", "H 1.264 0.522 -1.356", "H 2.064 0.775 1.377", "H 3.750 -1.732 -0.101", "H 3.174 -2.361 2.124", "H 4.445 -0.357 1.740", "H -0.163 1.370 1.747", "H -0.167 2.177 -0.251", "H -0.036 -0.675 3.120", "H -3.672 -0.294 -1.833", "H -0.364 3.702 -0.605", "H -2.084 -0.741 -0.517", "H -0.955 2.241 -2.243", "H -0.204 -0.047 -1.821", "H -1.411 -2.200 -0.411", "H -1.967 2.360 -3.432"], "saddle 3": ["N -0.323 1.175 1.423", "Si 0.506 -0.022 0.141", "N 0.182 1.210 -1.207", "N 1.016 -1.349 -1.211", "N 2.172 0.479 0.479", "Si 3.250 -0.180 1.639", "F 0.595 -1.239 1.326", "O -1.268 -0.676 -0.099", "O -1.687 -3.286 -0.081", "O -2.904 2.299 0.418", "O -2.224 0.938 -1.812", "H 0.301 1.954 1.651", "H -1.225 1.581 1.116", "H -1.055 1.144 -1.648", "H 0.806 1.090 -2.009", "H 1.897 -1.090 -1.664", "H 1.174 -2.265 -0.781", "H 2.544 1.248 -0.074", "H 3.563 -1.620 1.418", "H 2.759 -0.073 3.042", "H 4.533 0.572 1.557", "H 0.339 2.171 -0.892", "H -2.862 3.257 0.282", "H -0.505 0.684 2.303", "H -1.437 -1.662 -0.071", "H -2.489 -3.548 0.400", "H -0.966 -3.751 0.372", "H -2.790 1.906 -0.483", "H 0.324 -1.492 -1.954", "H -1.810 -0.232 -0.835", "H -2.414 0.777 -2.747"], "intermediate 3": ["N 1.408 0.020 0.616", "Si -0.405 0.753 0.361", "N -2.075 1.711 -0.046", "N 0.462 1.899 -1.027", "N -1.116 -0.164 1.701", "Si -1.221 0.287 3.348", "F 0.011 2.028 1.426", "O -0.790 -0.446 -0.809", "O 0.037 -2.989 -0.370", "O 0.909 -0.232 -3.034", "O 2.305 -2.143 -1.675", "H 1.343 -0.804 1.220", "H 1.874 -0.293 -0.242", "H -2.154 2.604 0.451", "H -2.862 1.134 0.264", "H 1.320 2.329 -0.668", "H -0.121 2.682 -1.338", "H -1.522 -1.066 1.460", "H -1.908 -0.810 4.086", "H 0.102 0.499 4.001", "H -2.002 1.535 3.584", "H -2.235 1.904 -1.039", "H -0.354 -0.378 -1.683", "H 2.043 0.673 1.086", "H -0.347 -2.077 -0.456", "H 0.153 -3.124 0.583", "H 1.558 -2.572 -1.187", "H 0.722 1.374 -1.876", "H 0.637 -0.512 -3.920", "H 2.760 -2.859 -2.142", "H 1.472 -0.963 -2.674"], "saddle 4": ["N 0.002 -0.681 2.894", "Si -0.084 -0.858 0.929", "N 0.865 0.823 0.839", "N -1.783 0.105 1.045", "N -0.338 -0.916 -0.938", "Si 0.799 -1.909 -1.892", "F -0.951 -2.289 1.165", "O 1.450 -1.618 0.890", "O -0.393 1.342 -2.106", "O -1.411 2.707 -0.141", "O 2.158 1.741 -1.666", "H -0.151 0.260 3.276", "H 0.921 -0.984 3.234", "H 1.585 0.871 1.567", "H 0.284 1.662 0.950", "H -1.766 1.059 0.629", "H -2.516 -0.413 0.550", "H -1.280 -1.284 -1.119", "H 2.124 -1.261 -1.915", "H 0.249 -1.940 -3.270", "H 0.875 -3.294 -1.382", "H 1.378 0.972 -0.050", "H -0.385 0.148 -1.485", "H -0.687 -1.291 3.347", "H 1.441 -2.562 1.096", "H -1.089 2.269 -0.995", "H -0.819 1.256 -2.970", "H -2.138 0.220 2.000", "H -2.220 3.186 -0.369", "H 1.212 1.622 -1.988", "H 2.669 1.058 -2.124"], "intermediate 4": ["N 0.016 -0.694 2.905", "Si -0.080 -0.850 0.949", "N 0.852 0.831 0.837", "N -1.778 0.101 1.059", "N -0.351 -0.917 -0.941", "Si 0.797 -1.924 -1.897", "F -0.939 -2.287 1.154", "O 1.451 -1.604 0.874", "O -0.366 1.445 -2.161", "O -1.429 2.651 -0.166", "O 2.143 1.711 -1.626", "H -0.133 0.245 3.295", "H 0.936 -1.001 3.239", "H 1.565 0.896 1.571", "H 0.263 1.667 0.930", "H -1.775 1.040 0.602", "H -2.520 -0.442 0.606", "H -1.291 -1.297 -1.110", "H 2.121 -1.279 -1.910", "H 0.243 -1.952 -3.272", "H 0.834 -3.297 -1.358", "H 1.376 0.972 -0.051", "H -0.390 0.063 -1.435", "H -0.671 -1.306 3.357", "H 1.455 -2.545 1.098", "H -1.076 2.253 -1.042", "H -0.754 1.433 -3.047", "H -2.111 0.257 2.016", "H -2.224 3.154 -0.392", "H 1.189 1.632 -1.973", "H 2.651 1.045 -2.110"], "saddle 5": ["N 0.626 0.211 1.520", "Si 0.690 -0.952 -0.034", "N 0.744 -2.216 -1.548", "N -1.166 -1.123 0.016", "N 0.447 0.537 -1.273", "Si 1.904 1.240 -2.089", "F 0.894 -2.267 1.013", "O 2.375 -0.664 -0.197", "O -0.825 2.625 0.216", "O -2.515 0.774 0.978", "O -1.745 -0.166 3.338", "H 0.508 1.208 1.308", "H -0.121 -0.021 2.197", "H 1.710 -2.378 -1.849", "H 0.222 -1.941 -2.387", "H -1.581 -1.305 -0.902", "H -1.427 -1.930 0.590", "H -0.235 0.276 -1.997", "H 2.606 0.192 -2.850", "H 2.736 1.931 -1.091", "H 1.350 2.238 -3.037", "H 0.369 -3.127 -1.267", "H -0.034 1.324 -0.778", "H 1.513 0.135 2.026", "H 2.952 -1.264 0.294", "H -1.590 2.029 0.486", "H -1.202 3.312 -0.353", "H -1.858 -0.160 0.477", "H -3.423 0.713 0.651", "H -1.752 0.530 4.012", "H -2.173 0.242 2.532"], "intermediate 5": ["N 0.156 0.544 1.246", "Si 0.353 -0.460 -0.232", "N -0.165 0.942 -1.508", "N -1.550 -0.912 -0.127", "N 0.785 -2.105 0.825", "Si 0.890 -3.696 -0.028", "F 0.432 -1.476 -1.612", "O 2.015 -0.019 -0.354", "O 2.351 2.781 -0.163", "O -2.966 1.662 0.151", "O -0.569 3.064 0.681", "H -0.546 0.218 1.911", "H 1.028 0.637 1.769", "H 0.580 1.056 -2.201", "H -0.301 1.862 -1.079", "H -1.806 -1.489 0.681", "H -2.131 -0.054 -0.053", "H 1.695 -1.892 1.253", "H 2.011 -3.640 -0.982", "H -0.414 -3.959 -0.664", "H 1.158 -4.718 1.010", "H -1.016 0.742 -2.043", "H 0.152 -2.183 1.631", "H -0.279 2.140 1.002", "H 2.469 -0.369 -1.133", "H 2.294 1.801 -0.227", "H 1.448 3.052 0.084", "H -1.872 -1.424 -0.954", "H -3.387 1.981 -0.662", "H -0.595 3.630 1.467", "H -2.220 2.284 0.311"], "saddle 6": ["N 0.786 0.911 1.523", "Si 0.780 -0.208 0.018", "N 1.050 1.321 -1.160", "N -0.925 -0.204 -0.420", "N 0.876 -1.762 -2.196", "Si 0.623 -3.436 -1.780", "F 0.581 -1.597 0.958", "O 2.432 -0.479 -0.168", "O -0.617 3.252 0.345", "O -2.518 1.420 1.144", "O -1.382 0.295 3.393", "H 1.716 0.971 1.950", "H 0.482 1.877 1.314", "H 1.998 1.699 -1.075", "H 0.399 2.096 -0.961", "H -1.161 0.132 -1.353", "H -1.377 -1.110 -0.302", "H 0.182 -1.363 -2.831", "H -0.704 -3.554 -1.131", "H 1.701 -3.841 -0.849", "H 0.646 -4.362 -2.946", "H 0.932 1.066 -2.146", "H 1.803 -1.541 -2.562", "H 0.133 0.568 2.255", "H 2.733 -1.324 0.196", "H -1.445 2.810 0.642", "H -0.700 4.182 0.600", "H -1.994 0.800 0.547", "H -3.441 1.356 0.855", "H -1.634 -0.638 3.460", "H -1.955 0.663 2.679"], "the products' complex": ["N 0.650 -0.833 -0.174", "Si -1.265 -1.068 0.026", "N -0.969 -0.845 1.958", "N -1.414 -1.422 -1.883", "N 1.600 1.648 1.202", "Si 2.540 1.312 2.624", "F -0.960 -2.731 0.263", "O -1.406 0.637 -0.224", "O -0.058 2.181 -1.981", "O -2.960 -1.242 0.254", "O 0.936 -0.088 -3.118", "H 0.998 0.024 0.311", "H 0.956 -0.741 -1.150", "H -0.972 0.143 2.230", "H -1.726 -1.294 2.481", "H -2.289 -1.025 -2.237", "H -0.655 -1.023 -2.460", "H 0.645 0.816 -2.839", "H 2.989 2.512 3.384", "H 1.708 0.481 3.528", "H 3.744 0.558 2.200", "H -0.096 -1.248 2.314", "H 2.081 2.127 0.439", "H 1.166 -1.629 0.212", "H -2.323 0.945 -0.196", "H 0.607 2.687 -1.490", "H -0.542 1.650 -1.294", "H -1.448 -2.426 -2.083", "H -3.243 -2.147 0.440", "H 0.697 2.103 1.346", "H 1.007 -0.062 -4.083"], "saddle 7": ["N -1.625 1.324 -0.028", "Si -0.246 0.040 0.413", "N 1.142 1.383 0.199", "N -1.625 -1.293 0.824", "N 1.106 -1.256 1.019", "Si 1.299 -1.648 2.767", "F -0.386 0.565 2.028", "O -0.123 -0.478 -1.164", "O -0.185 3.277 -1.661", "O 0.162 -2.888 -1.027", "O -0.104 1.102 -3.279", "H -2.118 1.687 0.794", "H -1.253 2.142 -0.543", "H 1.909 1.036 -0.385", "H 1.550 1.683 1.091", "H -1.871 -1.355 1.817", "H -1.337 -2.231 0.518", "H 2.020 -0.963 0.652", "H -0.026 -2.030 3.294", "H 2.236 -2.790 2.858", "H 1.860 -0.468 3.449", "H 0.812 2.237 -0.273", "H 0.896 -2.107 0.431", "H -2.331 0.919 -0.650", "H 0.875 -3.238 -1.580", "H -0.150 2.602 -2.388", "H -0.664 4.040 -2.016", "H -2.501 -1.113 0.323", "H 0.029 -1.603 -1.228", "H 0.730 0.960 -3.750", "H -0.084 0.466 -2.502"], "intermediate 6": ["N -2.203 1.248 -0.190", "Si -0.591 0.205 0.253", "N 0.444 1.846 -0.015", "N -1.748 -1.298 0.769", "N 1.000 -0.723 0.969", "Si 1.340 -0.702 2.741", "F -0.832 0.766 1.863", "O -0.376 -0.339 -1.262", "O 3.131 0.613 -0.506", "O -2.350 -1.679 -2.252", "O 1.773 -0.274 -2.637", "H -2.121 1.651 -1.128", "H -3.062 0.688 -0.209", "H 1.458 1.678 -0.049", "H 0.286 2.556 0.706", "H -1.233 -2.136 1.058", "H -2.310 -1.593 -0.041", "H 1.830 -0.337 0.471", "H 0.188 -1.284 3.454", "H 2.540 -1.544 2.954", "H 1.627 0.689 3.136", "H 0.213 2.273 -0.918", "H 0.959 -1.690 0.623", "H -2.386 2.019 0.460", "H -2.959 -1.042 -2.653", "H 2.778 0.282 -1.377", "H 4.012 0.224 -0.401", "H -2.391 -1.082 1.537", "H -1.561 -1.122 -1.924", "H 1.650 0.387 -3.335", "H 0.892 -0.279 -2.097"], "saddle 8": ["N -1.730 1.642 0.078", "Si -0.474 0.290 0.350", "N 0.989 1.572 0.276", "N -1.848 -1.028 0.763", "N 1.539 -1.699 1.105", "Si 1.665 -2.016 2.801", "F -0.283 0.388 1.990", "O -0.114 -0.374 -1.044", "O -0.783 3.249 -2.056", "O -0.080 -2.977 -1.436", "O 0.459 1.083 -3.129", "H -1.893 2.219 0.914", "H -1.432 2.294 -0.691", "H 1.865 1.089 0.502", "H 0.917 2.357 0.932", "H -2.463 -0.782 1.546", "H -1.410 -1.921 1.014", "H 2.353 -1.297 0.639", "H 0.319 -2.382 3.306", "H 2.593 -3.124 3.171", "H 2.153 -0.786 3.471", "H 1.114 1.964 -0.663", "H 1.140 -2.418 0.500", "H -2.650 1.285 -0.205", "H 0.657 -3.154 -2.037", "H -0.310 2.526 -2.547", "H -1.473 3.563 -2.660", "H -2.442 -1.228 -0.049", "H -0.085 -1.979 -1.315", "H 1.422 1.156 -3.195", "H 0.286 0.488 -2.328"]}, "notes_on_the_results": {"doubts": ["Another path's highest level is nearly as low, and its barrier differs by over 10 kJ/mol. Which of the two is taken is uncertain."]}, "run_times": ["search by a learned potential (OrbMol-v2) plus a model of solvation (31 atoms): 653 s on 32 vCPUs (Intel Xeon).", "convergence of saddles, with the descents to their ends, by B3LYP-D4 in C-PCM water, in PySCF, 15 runs (31 atoms): 262 to 1,006 s each on 8 vCPUs (AMD EPYC, Intel Xeon).", "relaxation of the lowest candidates by B3LYP-D4 in C-PCM water, in PySCF, 9 runs (31 atoms): 67 to 667 s each on 8 vCPUs (AMD EPYC, Intel Xeon).", "vibrations by B3LYP-D4 in C-PCM water, in PySCF, 16 runs (31 atoms): 548 to 705 s each on 32 vCPUs (AMD EPYC, Intel Xeon).", "search by a learned potential (OrbMol-v2) plus a model of solvation, 3 runs (11 to 16 atoms): 122 to 392 s each on 16 vCPUs (AMD EPYC).", "relaxation of the lowest candidates by B3LYP-D4 in C-PCM water, in PySCF, 5 runs (2 to 16 atoms): 12 to 183 s each on 4 vCPUs (AMD EPYC, Intel Xeon).", "vibrations by B3LYP-D4 in C-PCM water, in PySCF (16 atoms): 174 s on 16 vCPUs (Intel Xeon).", "vibrations by B3LYP-D4 in C-PCM water, in PySCF, 4 runs (2 to 15 atoms): 7 to 311 s each on 4 vCPUs (AMD EPYC).", "search by a learned potential (OrbMol-v2) plus a model of solvation, 2 runs (2 to 7 atoms): 11 to 22 s each on 4 vCPUs (AMD EPYC).", "def2-TZVPD single points in PySCF, in four functionals in SMD water, and in ωB97M-V also in C-PCM and a vacuum, 21 runs (2 to 31 atoms): 11 to 1,296 s each on 4 vCPUs (AMD EPYC, Intel Xeon)."]}